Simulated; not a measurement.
{"film": "amorphous Ga–Zn oxide (Ga:Zn = 1:5)", "defect": "one F in place of an O", "series": "F atoms in place of O in amorphous Ga–Zn oxide (Ga:Zn = 1:5), from site to site", "method": "Plane-wave PAW DFT in our DFT code, at the one k-point (¼, ¼, ¼) and at the film's own fixed lattice. r²SCAN found the structures, with the middle of a smooth cutoff at 330 eV in the searches and then at 540 eV. HSE06, DD-PBE0 and HISS are single points at those structures, at 510 eV. DD-PBE0 has 1/ε∞ = 0.288 of exact exchange, by the film's calculated ε∞, and HISS is a double range-separated hybrid. An even number of electrons was relaxed without spin, and then tested for a lower magnetic state in r²SCAN, but not in the hybrids. \"HSE06, relaxed\" is no single point, but has each structure converged again in HSE06. At each charge DFT relaxed starting structures about the site. Where a first round of those gave a form of the wanted sort, with an even number of electrons, a learned potential proposed more. The lowest form of that sort was taken, which needn't be the lowest in the cell. Where hops were searched, it then settled, step by step, into any lower minimum that it reaches with its charge kept, either over less than 0.2 eV or, if that minimum is no hop away, by a way no higher than its lowest hop. The film wasn't annealed about it. At +1 it's the ion F⁻ at the chosen O's site, or within 2.5 Å of it. At −1, r²SCAN searched for a form that traps two further electrons on metals, of which one lies within 4.2 Å of that site or of the ion. Where there is none, or the level (+1/−1) lies over the conduction edge, it's a shallow donor as far as this search shows, and any such trap is at most metastable. Its starts had the ion at or beside its site, so that form and level are for an ion that has had no time to diffuse away. Parting into a neutral vacancy and a distant ion is often lower, and is estimated apart, where both were calculated. That adds the vacancy's formation energy to that of the added ion that is its cell's lowest in r²SCAN, with no interaction or barrier. Charge 0 wasn't searched, since all three traps of one electron that we tested gave it to the band in a larger cell. A formation energy has the Fermi level at the same method's conduction edge, counts F from ½F₂ and O from ½O₂ at rest, and has Kumagai and Oba's correction for a charge's images. A level (q/q′) is the Fermi level at which those charges' lowest forms tie. Unless they say otherwise, levels are counted from the same method's conduction edge in the perfect cell, with its atoms at rest, so a positive one is in the band. The valence edge is that cell's highest filled level, and a level under it means that the holes would rather be in the band. Two charges' forms may lie at different places, and what is calculated from both then includes the energy of that move. The edges are from a 2×2×2 mesh through Γ. Electrons that spread over more than a quarter of the atoms are the band's, and give no value. Atoms' charges and spins, lengths and harmonic wavenumbers are r²SCAN's, the last with all but the defect's own atoms held. A free energy adds the ideal gases, those atoms' modes and an O₂'s spin states, less the chosen O's three modes for each O of the film that those atoms include or replace, and no other change in the film's vibrations or edges. To see whether the glass itself had relaxed, each of r²SCAN's forms was undone and relaxed, which can miss a gain. A form one hop away wasn't, and may include one. It's the end of a hop that was recorded, and others may end lower. In, Ga and Zn count as bonded to O, F or N within 2.65, 2.35 and 2.5 Å, and to Cl within 0.35 more. Two anions are bonded within 2.1 Å, or 2.3 with Cl. A metal's count of O leaves out an added O₂. Its bond to O is broken or made if it passes that length by 0.15 Å on both sides. Coordinates are in Å from the middle of the defect's anions, or from the O that has most of a lone hole, as are a form's distances to the chosen site and to other forms. The film's change leaves out any atom that is added or taken out, with its bonds.", "film's_making": "The film is modelled by 7 cubic, periodic and stoichiometric cells of 150 atoms, with no surface and no hydrogen of their own. A learned potential cooled each from a melt, at 30 K/ps from 1,900 to 700 K, at no pressure. Most compositions were cooled more slowly, but those like this one then tend to crystallise. 1 more of this film's cells was dropped for beginning to crystallise. r²SCAN relaxed the cells to zero pressure, though a cube keeps a shear stress of about 1 GPa, and aged them: it put a vacancy (neutral, and +2) or a proton at each O, or a hydride beside each metal atom, relaxed, undid that and relaxed again, and kept any form that was over 0.04 eV lower with no O–O or metal–metal bond. A wider search can still find lower ones. A sputtered or ALD film isn't made so, and its structure may differ.", "known_errors": "At 30 sites of ten such defects in three compositions, r²SCAN's search was repeated with up to twice the starts and other random shakes. Of their 55 forms, 51 kept their energy within 0.05 eV. The other four differed by 0.3 to 0.5 eV (20 to 35% of r²SCAN's mean gap), two each way, so a search can miss a lower form. The two that fell were among the five traps beside F or Cl, so the level (+1/−1) may well be too high, there by 0.15 eV. In cells four times as large, relaxed again in r²SCAN at the lower cutoff and with no new search, 55 formation energies moved by 0.13 eV, and 39 levels by 0.12 (root mean squares; both about 9% of that gap). Those of charged added O, of two holes and of two trapped electrons moved by up to 0.5. At the same structures, 16 r²SCAN levels differed in VASP by 0.04 eV, and 47 formation energies by 0.08 (root mean squares; 3 and 6% of that gap). From each method's conduction edge, 27 two-electron levels of added O, and of N, F or Cl in an O's place, lay on average 0.60 eV higher in r²SCAN than in the RPA with G₀W₀'s edge, and 0.42 higher in HSE06 (20 and 14% of G₀W₀'s gap). DD-PBE0's and HISS's differed from the RPA's by 2 and 4% of it (root mean squares).", "lab_check": "No energy or level of this defect in an amorphous film was compared with a measurement, so those and their trends with composition are unchecked. In crystals, the enthalpies of making ZnF₂ and GaF₃ from their metals' oxides and F₂, with O₂ given off, were compared with measured ones, at 298 K and with r²SCAN's harmonic modes. HSE06's were 2.5% off (0.05 eV for each F; a root mean square), within our bar of 0.2 eV, r²SCAN's and DD-PBE0's 3%, and HISS's 6%. In crystalline In₂O₃ and ZnO, r²SCAN's search found no form that traps further electrons. That agrees with measured films of In₂O₃ and (Mg,Zn)O, in which F is a shallow donor, though most of their F gives no carrier. HSE06's gap of amorphous InGaZnO₄ is 21% under measured ones, and DD-PBE0's and HISS's are 8 to 9% over.", "cell": {"atoms": "Ga12 Zn60 O78", "side_Å": 12.43, "film's_density_g/cm³": 5.27}, "site": "cell 2, site 142 (Zn4), an O that was chosen at random, apart from its cell's others", "that_O_in_the_perfect_film": {"its_metals_(and_how_many_O_each_has)": "Zn at 1.93 Å (4 O), Zn at 1.95 Å (4 O), Zn at 1.95 Å (4 O), Zn at 2.02 Å (4 O)", "Bader_charge_e": -1.28, "electron's_potential_energy_over_the_mean_at_O_eV": -0.35, "atoms_within_3.5_Å_of_it_xyz": "O 0.00 0.00 0.00; Zn 0.09 1.47 -1.25; Zn -1.74 0.25 0.84; Zn 1.47 -0.70 1.08; Zn 0.05 -1.66 -1.14; O 1.72 -2.25 -0.27; O -1.49 -2.64 -0.54; O -1.50 -0.33 2.68; O -3.10 -0.28 -0.47; O 1.59 1.26 -2.48; O 0.06 3.21 -0.45; O -1.32 1.29 -2.74; O 1.11 -2.21 2.30"}, "cell's_gap_eV": {"r²SCAN": 1.29, "HSE06": 2.49, "DD-PBE0": 3.56, "HISS": 3.38, "HSE06, relaxed": 2.52}, "calculated_static_permittivity_in_the_correction": 11.1, "charges": [{"charge": "+1", "starting_structures": "26", "it_is": "a fluoride ion", "its_anions": [{"atom": "F", "its_metals_(and_how_many_O_each_has)": "Zn at 2.05 Å (3 O), Zn at 2.06 Å (3 O), Zn at 2.06 Å (3 O)", "Bader_charge_e": -0.79}], "from_the_chosen_site_Å": 0.23, "film's_change": {"furthest_move": "Zn by 0.61 Å", "move_over_0.5_Å": "1 Zn", "bonds_made": "1 Zn–O"}, "atoms_within_3.5_Å_xyz": "F 0.00 0.00 0.00; Zn -0.01 1.40 -1.50; Zn 1.55 -0.97 0.93; Zn -1.91 0.10 0.77; Zn 0.20 -2.35 -1.57; O -1.51 -0.49 2.54; O 1.72 -2.43 -0.42; O 0.01 3.04 -0.57; O -1.44 -2.76 -0.68; O -3.11 -0.43 -0.62; O 1.53 1.09 -2.62; O 1.06 -2.41 2.13; O -1.37 1.12 -2.90; O 2.98 0.01 1.65; O -2.58 1.88 1.44", "its_own_atoms'_wavenumbers_cm⁻¹": [335, 305, 140], "formation_energy_eV": {"r²SCAN": -0.3, "HSE06": -0.03, "DD-PBE0": 0.41, "HISS": 0.31, "HSE06, relaxed": -0.02}, "of_which_the_images'_correction_in_r²SCAN_eV": 0.15, "to_add_for_a_free_energy_eV": {"against": "1 bar of F₂ and 0.2 bar of O₂", "100 °C": -0.08, "250 °C": -0.12, "400 °C": -0.15}}, {"charge": "−1", "starting_structures": "37, of which 17 shared their charge with a band, or had no bond to hold it", "it_is": "a fluoride ion, with two electrons trapped near it", "its_anions": [{"atom": "F", "its_metals_(and_how_many_O_each_has)": "Zn at 1.98 Å (3 O), Zn at 2.08 Å (3 O), Zn at 2.50 Å (4 O)", "Bader_charge_e": -0.8}], "trapped_electrons": {"of_the_highest_filled_level": "Zn with 3 O has 14% (and gains 0.43 e), Zn with 3 O has 13% (and gains 0.39 e), Zn with 3 O has 13% (and gains 0.32 e)", "closest_of_those_metals": "Zn–Zn at 2.50 Å, against 3.03 in the perfect film"}, "from_the_chosen_site_Å": 2.05, "film's_change": {"furthest_move": "O by 0.52 Å", "move_over_0.5_Å": "1 O"}, "atoms_within_3.5_Å_xyz": "F 0.00 0.00 0.00; Zn 0.89 -1.74 -0.32; Zn 1.85 0.93 0.10; Zn -1.98 0.59 1.41; O 2.48 -0.84 0.24; Zn -2.37 -0.71 -0.99; O -1.04 2.27 1.12; O -2.30 -1.35 0.89; Zn -0.81 0.24 -2.70; O -0.76 2.11 -2.07; Zn -2.04 2.45 -0.55; O 1.98 1.98 1.66; O 0.37 -3.26 0.79; Zn -1.20 -2.78 1.62; O -3.30 1.00 -0.16; O 2.40 2.10 -1.36; Ga 0.52 3.07 1.57", "its_own_atoms'_wavenumbers_cm⁻¹": [362, 280, 113], "trapped_electrons'_Kohn–Sham_level_from_the_conduction_edge_eV": {"r²SCAN": -0.73, "HSE06": -1.48, "DD-PBE0": -2.44, "HISS": -2.04, "HSE06, relaxed": -1.39}, "formation_energy_eV": {"r²SCAN": 0.38, "HSE06": 0.21, "DD-PBE0": -0.2, "HISS": 0.09, "HSE06, relaxed": 0.19}, "of_which_the_images'_correction_in_r²SCAN_eV": 0.1, "to_add_for_a_free_energy_eV": {"against": "1 bar of F₂ and 0.2 bar of O₂", "100 °C": -0.09}}], "between_the_charges'_forms_in_r²SCAN_Å": {"+1 and −1": 1.8}, "levels_from_the_conduction_edge_eV": {"(+1/−1)": {"r²SCAN": 0.34, "HSE06": 0.12, "DD-PBE0": -0.3, "HISS": -0.11, "HSE06, relaxed": 0.11}}, "stablest_of_these_charges_at_the_conduction_edge,_before_any_hop": {"r²SCAN": "+1", "HSE06": "+1", "DD-PBE0": "−1", "HISS": "−1", "HSE06, relaxed": "+1"}, "those_methods_agree_on_it": false, "formation_energy_of_this_site's_bare_vacancy,_before_any_settling_elsewhere,_by_charge_eV": {"+2": {"r²SCAN": 5.07, "HSE06": 5.53, "DD-PBE0": 6.53, "HISS": 6.72, "HSE06, relaxed": 5.54}, "0": {"r²SCAN": 3.82, "HSE06": 3.7, "DD-PBE0": 3.81, "HISS": 4.2, "HSE06, relaxed": 3.69}}, "energy_of_filling_it_from_½F₂,_with_electrons_at_the_conduction_edge_eV": {"from charge 0 to +1": {"r²SCAN": -4.13, "HSE06": -3.73, "DD-PBE0": -3.4, "HISS": -3.89, "HSE06, relaxed": -3.7}, "from charge +2 to +1": {"r²SCAN": -5.37, "HSE06": -5.56, "DD-PBE0": -6.13, "HISS": -6.4, "HSE06, relaxed": -5.56}}, "if_it_parts_into_that_vacancy_and_a_distant_ion": {"added_ions_compared_in_this_cell": 2, "formation_energy_of_the_lowest_at_−1_eV": {"r²SCAN": -3.8, "HSE06": -3.88, "DD-PBE0": -4.4, "HISS": -4.53, "HSE06, relaxed": -3.88}, "its_sum_with_the_neutral_vacancy's_eV": {"r²SCAN": 0.02, "HSE06": -0.18, "DD-PBE0": -0.59, "HISS": -0.32, "HSE06, relaxed": -0.2}, "that_sum_over_the_searched_form_at_−1_eV": {"r²SCAN": -0.36, "HSE06": -0.39, "DD-PBE0": -0.4, "HISS": -0.41, "HSE06, relaxed": -0.39}, "level_(+1/−1)_with_that_sum,_from_the_conduction_edge_eV": {"r²SCAN": 0.16, "HSE06": -0.08, "DD-PBE0": -0.5, "HISS": -0.32, "HSE06, relaxed": -0.09}}, "notes": ["At charge −1 the ion lies 2.0 Å from its site, so that form may be better seen as an added ion near a neutral vacancy.", "In r²SCAN, HSE06 and relaxed HSE06 it's a shallow donor here, unless the ion can leave its site behind, and this form at −1 is at most metastable."], "note_on_the_runs": "A run of rough relaxations has up to four, with the time of all and the steps of the longest.", "run_times": ["rough r²SCAN relaxations of a search, in our DFT code, 22 runs (150 atoms): 48 to 1,071 s each on 4 vCPUs (AMD EPYC, Intel Xeon).", "relaxations with a learned potential, and not DFT (150 atoms): 6 s on one shared H100.", "r²SCAN relaxation and single point, in our DFT code, 3 runs (150 atoms): 141 to 328 s each on 8 vCPUs (AMD EPYC, Intel Xeon).", "single points in HSE06, DD-PBE0, HISS, with the search for lower states, in our DFT code, 3 runs (150 atoms): 35 to 39 s each on one H100.", "HSE06 relaxation and single point, in our DFT code, 3 runs (150 atoms): 20 to 38 s each on one H100.", "r²SCAN force constants by finite differences, in our DFT code, 3 runs (150 atoms): 218 to 496 s each on 8 vCPUs (Intel Xeon).", "the molecule F₂ in each method, with its modes, in our DFT code (2 atoms): 238 s on 8 vCPUs (AMD EPYC 9755).", "the molecule O₂ in each method, in our DFT code (2 atoms): 270 s on 8 vCPUs (AMD EPYC).", "single points in r²SCAN, HSE06, DD-PBE0, HISS, with the search for lower states, in our DFT code (150 atoms): 101 s on one H100.", "single points in HSE06, with the search for lower states, in our DFT code (150 atoms): 35 s on one H100."]}